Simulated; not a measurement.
{"material": "amorphous Si₆₅B₂₇Al₈ oxide", "nominal_atomic_percent": {"Al": 2.83, "B": 9.56, "O": 64.6, "Si": 23.01}, "how_its_cells_were_made": "The learned potential PET-MAD-S 1.6 cooled 6 melts of about 98 atoms (starting temperature 4300 to 4500 K) at 120 K/ps, with its pressure corrected to DFT's, to 45% of their starting temperature, and then to 300 K in a few ps. VASP, in r²SCAN+rVV10 without spin, then relaxed each glass's atoms and volume at 0 K. Springs kept the hot anions from pairing. So fast a quench leaves more disorder than a real glass has, and the composition may really crystallise or unmix.", "caution": "Some of these results are doubtful; see the notes after them.", "cell": "Number 3 of 5. One cell's values scatter about the glass's.", "atoms_in_the_cell": {"Al": 3, "B": 9, "O": 62, "Si": 22}, "structure": {"method": "A learned potential's quench, last relaxed in r²SCAN+rVV10 by our DFT code.", "cubic_cell_side_angstrom": 11.01, "positions_angstrom": {"Al": [[10.44, 10.24, 0.16], [4.43, 7.47, 0.25], [6.13, 3.88, 4.11]], "B": [[4.41, 2.32, 5.46], [10.93, 9.79, 2.86], [8.14, 4.01, 7.54], [7.21, 7.93, 3.45], [9.4, 6.29, 0.2], [10.99, 1.26, 3.39], [8.08, 2.56, 2.72], [6.21, 9.92, 2.51], [2.8, 4.99, 0.54]], "O": [[0.32, 1.84, 2.22], [10.59, 8.61, 3.48], [6.39, 10.95, 1.64], [3.19, 0.7, 7.7], [7.01, 3.58, 6.9], [6.09, 7.74, 0.75], [10.21, 7.22, 5.72], [3.56, 10.89, 10.2], [1.77, 7.64, 5.6], [7.08, 8.98, 9.67], [11.0, 9.11, 10.02], [8.7, 10.36, 0.49], [7.81, 3.44, 3.56], [7.09, 1.36, 10.59], [8.11, 4.16, 8.92], [2.69, 4.23, 1.68], [9.46, 0.84, 6.51], [10.82, 10.94, 3.64], [2.08, 1.88, 0.21], [2.59, 9.03, 3.51], [1.06, 0.46, 6.09], [4.97, 9.63, 2.96], [6.35, 3.89, 10.88], [8.35, 1.66, 1.86], [0.0, 4.55, 8.88], [4.0, 5.76, 0.75], [3.41, 8.56, 1.05], [0.73, 5.31, 6.49], [3.16, 9.93, 5.86], [0.3, 9.83, 1.59], [4.45, 7.25, 9.53], [5.72, 5.28, 5.06], [6.9, 6.33, 9.74], [7.6, 10.11, 7.45], [8.58, 5.18, 0.32], [9.27, 4.32, 6.87], [7.3, 9.21, 2.96], [6.07, 7.21, 3.36], [10.39, 9.72, 7.61], [5.26, 5.13, 8.09], [4.35, 3.12, 6.59], [10.74, 2.08, 4.48], [0.61, 7.47, 7.97], [2.11, 9.51, 8.46], [4.96, 9.89, 8.28], [5.37, 4.13, 2.54], [0.04, 3.5, 0.27], [3.76, 6.01, 3.42], [5.48, 2.58, 8.85], [10.72, 6.12, 11.0], [0.28, 2.74, 6.97], [4.32, 7.69, 5.27], [5.47, 2.38, 4.64], [6.23, 7.7, 7.61], [8.31, 7.37, 4.01], [10.71, 0.91, 10.77], [8.96, 9.5, 5.4], [3.35, 1.49, 5.2], [8.79, 7.52, 0.18], [2.02, 5.11, 10.48], [4.63, 1.96, 0.33], [3.19, 0.09, 1.77]], "Si": [[9.11, 10.28, 6.8], [0.42, 4.77, 10.4], [6.44, 9.24, 8.18], [3.35, 0.93, 0.39], [0.61, 6.93, 6.44], [10.86, 1.52, 6.0], [7.49, 4.8, 10.23], [9.55, 8.21, 4.64], [5.56, 6.61, 8.61], [2.95, 8.57, 5.03], [5.85, 2.39, 10.41], [10.85, 4.24, 7.3], [0.54, 9.0, 8.55], [5.51, 3.6, 7.58], [5.01, 6.54, 4.37], [2.66, 0.42, 6.19], [7.27, 7.8, 10.72], [4.06, 4.94, 2.27], [3.44, 10.43, 8.66], [3.49, 9.58, 2.27], [7.67, 0.48, 0.81], [0.51, 1.97, 0.61]]}}, "density": {"method": "The volume that VASP's r²SCAN+rVV10 gave after the learned potential's quench.", "known_error": "It was 4% from the measured density (root mean square) in 45 oxide glasses and dense films.", "g_per_cm3": 2.22}, "thermal_conductivity": {"method": "Calculated by the harmonic theory of Allen and Feldman, in r²SCAN+rVV10 without spin, by our plane-wave PAW DFT code. That relaxed the cell's atoms again at its volume, to 0.003 eV/Å, and found its force constants by perturbation theory, at 500 eV and Γ. They were interpolated to 4×4×4 wavevectors, with the long-ranged forces of the Born charges. A mode's diffusivity sums its couplings to the others by the heat flux, and we gave that sum's delta function a Gaussian's standard deviation of 1.7 meV, which is four spacings of the lower half of the modes. The modes have Bose–Einstein statistics, and the structure is frozen at every temperature. Anharmonicity, the long free paths of sound waves, any electrons' heat and a film's interfaces are left out.", "known_error": "It usually reads low, and it failed its check on films. For about 55 bulk oxide glasses at room temperature, it gave a median 0.8 of the measured value, and 0.65 to 1.1 for eight in ten. About a quarter of those were measured as diffusivities, which we multiplied by our own heat capacities. For 19 oxide and nitride films the median was 0.8 too, but that range was 0.5 to 1.6, and it predicted the changes between one laboratory's films no better than assuming none. In–Zn and In–Ga–Zn oxides read 0.45 to 0.75, and no oxide of Hf or Zr could be checked. Other temperatures are nearly unchecked, and the cold values can be much lower still, as Si₃N₄'s was at 100 K.", "at_300_k_w_per_m_k": 0.787, "along_x_y_and_z_at_300_k_w_per_m_k": [0.85, 0.812, 0.698], "by_temperature_w_per_m_k": {"100 K": 0.386, "150 K": 0.539, "200 K": 0.647, "250 K": 0.727, "300 K": 0.787, "400 K": 0.87, "500 K": 0.924, "600 K": 0.96}}, "dielectric_response": {"method": "Perturbation theory in r²SCAN+rVV10 by our DFT code, on a shifted 2×2×2 mesh, with the ions' part from the harmonic modes at Γ. One soft mode can dominate that part in a cell.", "known_error": "These weren't themselves checked against measurements. In 356 oxide cells both constants were a median 2% above those of a method in VASP, whose static constant erred by about 25% against measured oxides. That one was 1.6 to 1.8 times too high for five of nine films with much La or Zr, and only 0.4 to 0.6 of the four highest measured constants, those of Nb₂O₅, SrTa₂O₆, LaLuO₃ and a bismuth borate.", "electronic_dielectric_constant": 2.2, "static_dielectric_constant": 3.94, "mean_born_charges_e": {"Al": 2.64, "B": 2.1, "O": -1.58, "Si": 3.23}}, "notes_on_the_results": {"caution": ["In this cell, as last relaxed in r²SCAN+rVV10 by our DFT code, boron has only two neighbours within 2 Å at 1 of 9 sites. The learned potential's fast quench often leaves such atoms, which a real glass needn't have. In r²SCAN+rVV10, cells with them typically have a harmonic mode at 1,800 to 2,100 cm⁻¹, which cells without them lack."], "remarks": ["One melt gave no relaxation. The relaxation stalled."]}, "run_times": ["r²SCAN+rVV10 relaxation, perturbation theory with a field and Allen–Feldman sums in our DFT code (96 atoms): 345 s on 16 vCPUs (AMD EPYC)."]}